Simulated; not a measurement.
{"formula": "Sc2Sn3Bi", "space_group": "I4_1/amd", "property": "orbital make-up of the electronic states", "method": {"name": "r²SCAN, with Löwdin's projections of the states", "program": "our DFT code", "known_error": "In our tests on 61 crystals, our DFT code and VASP agreed within 0.05 eV on a centre and 1 point on a share nine times in ten, but another choice of orbitals often changes a share by 10 to 60% of itself, and typically moves a centre by 0.1 eV, or by 0.3 for an early metal's d and 0.7 for a metal's p."}, "notes": ["Our DFT code projects the states on free atoms' orbitals, made orthogonal by Löwdin's method, and our own script averages over energy, so counts and shares are approximate.", "A shell's centre is the mean energy of the middle 80% of its filled states, over all its element's atoms, and its marks are the means around their 10% and 90% points. Its count includes its share of the bonds, so a formally empty shell has one too.", "Energies are from the Fermi level, and states are counted down to −17 eV. A shell may have gaps between its marks, so its centre is a mean and needn't be a level. Weight in a distant band can pull a mark far out, and the centre too.", "Densities of states are of both spins, and are converged to about 5%, except beside narrow peaks and in dips. Those at the Fermi level are averaged over about 0.1 eV, so beside a steep edge they take in its tail.", "The rest of the states lies in shells that aren't named, such as most elements' outer s, or in no orbital, as between the atoms. Most metals' empty p shells aren't projected on, so their neighbours' counts and shares take in part of that weight.", "The d shell of Sc is wide enough to take in part of the neighbours' states, so its weight in the filled states and at the Fermi level can be too high.", "These states are calculated without spin–orbit coupling, which would split Bi 6p and Sn 5p.", "The remaining notes are on the crystal's structure and ground state.", "r²SCAN puts grey tin, the reference for Sn, about 0.1 eV per atom too far below white tin, the metal (against the real difference in Mehl et al., arXiv:2010.07168). So a metal's formation energy can be about 0.1 eV too high for each Sn atom, as our fit to measured intermetallics also finds, with a wide scatter. That changes its energy above the hull only where elemental Sn is a competing phase."], "values": {"filled_shells": {"Sc 3d": {"electrons_per_atom": 1.9, "centre_eV": -1.67, "lower_mark_eV": -5.6, "upper_mark_eV": -0.3}, "Sn 5s": {"electrons_per_atom": 1.5, "centre_eV": -7.23, "lower_mark_eV": -9.8, "upper_mark_eV": -2.6}, "Sn 5p": {"electrons_per_atom": 2.8, "centre_eV": -2.88, "lower_mark_eV": -7.4, "upper_mark_eV": -0.8}, "Bi 6s": {"electrons_per_atom": 1.7, "centre_eV": -11.14, "lower_mark_eV": -12.6, "upper_mark_eV": -4.9}, "Bi 6p": {"electrons_per_atom": 3.3, "centre_eV": -3.37, "lower_mark_eV": -7.6, "upper_mark_eV": -0.9}}, "states_at_the_fermi_level_per_eV_per_atom": 0.4, "mean_states_per_eV_per_atom_in_ranges_from_the_fermi_level": {"−1.5 to 0 eV": 0.57, "−0.3 to 0 eV": 0.44, "0 to 0.3 eV": 0.38, "0 to 1.5 eV": 0.57}, "shares_at_the_fermi_level_percent": {"Sc 3d": 47, "Sn 5p": 32, "Bi 6p": 10, "Sn 5s": 5, "Bi 6s": 2, "the rest": 4}, "states_at_the_fermi_level_per_eV_per_atom_of_its_element": {"Sc 3d": 0.56, "Sn 5s": 0.042, "Sn 5p": 0.26, "Bi 6s": 0.046, "Bi 6p": 0.24}}, "structure": {"origin_choice": 2, "cell": {"a": 4.315, "c": 31.816}, "sites": [["Sc", "8e", 0, 0.25, 0.2008], ["Sn", "4a", 0, 0.75, 0.125], ["Sn", "8e", 0, 0.25, 0.0315], ["Bi", "4b", 0, 0.25, 0.375]], "relaxed_in": "r²SCAN", "starting_structure": "a calculated one, made by putting other elements into a structure from the Materials Project or the Crystallography Open Database and relaxing it with the learned potential PET-OMat"}, "ground_state": {"method": "r²SCAN", "program": "our DFT code", "energy_above_hull_meV_per_atom": 82, "magnetic_order": "none"}, "notes_on_the_results": {"notes": ["Within 1.5 eV of the Fermi level the density of states, per eV and atom and averaged over about 0.1 eV, is highest (1.05) at the upper end of that range. Within 1.5 eV of the Fermi level it is lowest (0.35) at +0.30 eV."]}, "run_times": {"this_property": ["Our DFT code, r²SCAN single point with density of states (12 atoms, 8×8×8 k-mesh, 15×15×15 k-mesh for the density of states): 42 s on 16 vCPUs (AMD EPYC)."]}}